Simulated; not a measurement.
{"formula": "BaSbAsO6", "space_group": "P312", "property": "lattice thermal conductivity", "of": {"temperature_K": 600}, "method": {"name": "the phonons' Boltzmann equation with three-phonon, four-phonon and isotope scattering, and wave-like tunnelling between branches, on forces from r²SCAN", "program": "The DFT code, phono3py 4.13 and FourPhonon 1.3, with our own scripts for the force constants", "known_error": "In our test of r²SCAN near 300 K on 44 crystals that are bonded in three dimensions, it lay typically 13% above single crystals' measured values and 50% above polycrystals', and one in ten was off by a factor of 2."}, "notes": ["Sb and As are ordered here on sites with like surroundings, over which a real sample may mix them at random. The conductivity is the ordered model's. Scattering by disorder is left out, so the disordered alloy's may be several times lower, above all where it mixes unlike masses.", "The conductivity is a mean over directions, for the perfect lattice as it is at 0 K, whether or not that survives to this temperature.", "The force constants were fitted to the forces in 158 randomly displaced supercells, with Born charges found by perturbation theory with r²SCAN.", "The strongest bonds set the cubic forces' share, which says little of a loosely held atom.", "The carriers' medians are weighted by the heat that each mode carries, and that of the free path needn't be the product of the other two. These medians follow whichever modes still carry the heat, so more scattering can raise them.", "The carriers' speed along a direction is only its part that way, and the figures that name no direction are of the mean.", "Branches are counted from the lowest at each wavevector.", "The phonons' mesh has 1,089 wavevectors, and a listed mode's share of the heat is that of all its equivalent wavevectors together. The modes nearest Γ also stand for the longer waves that the mesh misses, so their shares, and those of the lowest frequencies, depend on the mesh.", "Tunnelling between branches is in the conductivity, and is left out of the shares of the heat and of the medians.", "Wavevectors q are in the reciprocal axes of the conventional cell.", "The values leave out spin–orbit coupling.", "The remaining notes are on the crystal's structure and ground state.", "The gap in r²SCAN is typically 20 to 30% too narrow, by our tests."], "structure": {"cell": {"a": 5.118, "c": 5.831}, "sites": [["Ba", "1a", 0, 0, 0], ["Sb", "1d", "1/3", "2/3", 0.5], ["As", "1f", "2/3", "1/3", 0.5], ["O", "6l", 0.3955, 0.0203, 0.3153]], "relaxed_in": "r²SCAN", "starting_structure": "a calculated one from the Alexandria database"}, "values": {"conductivity_W_per_m_K": 4.0, "conductivity_by_axis_W_per_m_K": {"a": 4.8, "b": 4.8, "c": 2.2}, "isotopically_pure_conductivity_W_per_m_K": 4.0, "conductivity_in_100_nm_grains_W_per_m_K": 3.2, "conductivity_by_axis_within_one_100_nm_grain_W_per_m_K": {"a": 4.0, "b": 4.0, "c": 1.7}, "frequency_below_which_heat_is_carried_in_100_nm_grains_cm-1": {"50%": 83, "90%": 290}, "percent_of_heat_by_the_lowest_three_branches_in_100_nm_grains": 58, "lattice_thermal_diffusivity_mm2_per_s": 1.5, "isochoric_heat_capacity_MJ_per_m3_K": 2.58, "heat_carriers": {"median_free_path_nm": 12, "median_speed_km_per_s": 2.8, "median_lifetime_ps": 5.0, "percent_of_heat_capacity_that_carries_half_the_heat": 2.4}, "heat_carriers_along_the_best_direction": {"median_speed_km_per_s": 2.3, "median_lifetime_ps": 4.5, "percent_of_heat_capacity_that_carries_half_the_heat": 1.6}, "heat_carriers_along_the_worst_direction": {"median_speed_km_per_s": 1.8, "median_lifetime_ps": 6.7, "percent_of_heat_capacity_that_carries_half_the_heat": 0.52}, "frequency_below_which_heat_is_carried_cm-1": {"50%": 72, "90%": 272}, "percent_of_heat_by_frequency_cm-1": {"0 to 50": 28, "50 to 100": 39, "100 to 150": 12, "150 to 200": 8, "200 to 250": 2, "250 to 300": 4, "300 to 350": 2, "over 350": 4}, "percent_of_heat_by_branch": {"1": 18, "2": 21, "3": 27, "4": 5, "5": 5, "6": 6, "7 to 27": 19}, "modes_that_carry_the_most_heat": [{"branch": 3, "at": "q = (1/11, 0, 0)", "equivalent_wavevectors": 6, "frequency_cm-1": 44, "speed_km_per_s": 6.2, "lifetime_ps": 24, "percent_of_heat": 7.8}, {"branch": 3, "at": "q = (1/11, 0, 1/9)", "equivalent_wavevectors": 12, "frequency_cm-1": 51, "speed_km_per_s": 5.6, "lifetime_ps": 7.8, "percent_of_heat": 3.6}, {"branch": 2, "at": "q = (1/11, 0, 1/9)", "equivalent_wavevectors": 12, "frequency_cm-1": 30, "speed_km_per_s": 3.1, "lifetime_ps": 25, "percent_of_heat": 3.5}, {"branch": 1, "at": "q = (1/11, 0, 1/9)", "equivalent_wavevectors": 12, "frequency_cm-1": 27, "speed_km_per_s": 3.5, "lifetime_ps": 13, "percent_of_heat": 2.5}, {"branch": 3, "at": "q = (0, 0, 1/9)", "equivalent_wavevectors": 2, "frequency_cm-1": 31, "speed_km_per_s": 4.8, "lifetime_ps": 33, "percent_of_heat": 2.2}, {"branch": 3, "at": "q = (1/11, 1/11, 0)", "equivalent_wavevectors": 6, "frequency_cm-1": 72, "speed_km_per_s": 4.8, "lifetime_ps": 8.4, "percent_of_heat": 1.2}, {"branch": 2, "at": "q = (2/11, −1/11, 1/9)", "equivalent_wavevectors": 6, "frequency_cm-1": 37, "speed_km_per_s": 2.8, "lifetime_ps": 25, "percent_of_heat": 1.2}, {"branch": 2, "at": "q = (1/11, 1/11, 0)", "equivalent_wavevectors": 6, "frequency_cm-1": 40, "speed_km_per_s": 3.3, "lifetime_ps": 17, "percent_of_heat": 1.1}], "heat_capacity_weighted_anharmonic_linewidth_percent_of_frequency": 2.4, "cubic_forces_at_classical_thermal_displacements_percent_of_harmonic": 17, "four_phonon_percent_of_heat_carrying_phonons_scattering": 10, "tunnelling_percent_of_conductivity": 7}, "ground_state": {"method": "r²SCAN", "program": "dft", "energy_above_hull_meV_per_atom": 17, "magnetic_order": "none"}, "notes_on_the_results": {"notes": ["The conductivity would be 11% higher without four-phonon scattering, and unchanged in the relaxation-time approximation.", "Our own correction for the longest sound waves, which phono3py's mesh samples poorly, gives 9% of the conductivity.", "The grains' walls are taken to scatter every phonon. The conductivity in grains includes 0.30 W/(m K) of tunnelling, which was calculated again with the walls' scattering added to the modes' widths. The values by axis within one grain include tunnelling.", "Tunnelling isn't calculated again for the mean values without four-phonon scattering and with one isotope of each element, but is held at 0.29 W/(m K).", "By the fitted force constants, the lowest optical mode at Γ is 94 cm⁻¹, moving the atoms mostly perpendicular to c, with 68% of its kinetic energy on Ba, 13% on Sb and 11% on O; and the lowest mode of the waves that double the cell, at L, is 52 cm⁻¹, moving the atoms mostly perpendicular to c, with 57% of its kinetic energy on Ba, 17% on Sb and 17% on O. A mode can be low because its atoms are heavy, so these shares needn't show which atom is held most loosely.", "A separate calculation of its harmonic spectrum, by frozen waves, found no imaginary mode at its own wavevectors."]}, "run_times": {"this_property": ["Drawing of randomly displaced supercells: 1 s on 4 vCPUs (AMD EPYC).", "r²SCAN single point, 158 runs: from 8 s (27 atoms, 12 k-points) to 25 s (45 atoms, 2×2×2 k-mesh) on 4 vCPUs (AMD EPYC), summing to 37 min.", "r²SCAN single point, 4 runs (45 atoms, 12 k-points): 8 to 10 s each on 16 vCPUs (AMD EPYC), summing to 35 s.", "r²SCAN DFPT permittivity and Born charges with their ground state (9 atoms, 81 k-points, further k-points of its own for the field's response): 32 s on 4 vCPUs (AMD EPYC).", "phono3py and FourPhonon, phonon Boltzmann transport with three-phonon scattering and randomly sampled four-phonon processes, after a fit of force constants to given forces (9 atoms, 1,089 three-phonon q-points): 7.3 min on 16 vCPUs (AMD EPYC).", "Together these used 4.6 vCPU-hours."]}}